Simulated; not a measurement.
{"property": "capture of carriers at a defect's level", "host": "Hf₀.₅Zr₀.₅O₂ in hafnia's polar orthorhombic form, with Hf and Zr in alternate (001) planes", "formula": "HfZrO4", "space_group": "Pc", "defect": "Al on a site of Zr next to Ta on a site of Hf", "symbol": "Al_Zr–Ta_Hf", "level": "(-2/-3)", "method": "Every value is calculated by DFT, and not measured, in our plane-wave PAW DFT code. Each is under its method's name: the screened hybrid HSE06; DD-r²SCAN, which is r²SCAN with a share of 1/ε∞ = 0.205 of unscreened exact exchange; the middle-range hybrid HISS; or plain r²SCAN, whose gap is too narrow. The cell has 144 sites, on r²SCAN's lattice, with one mean-value k-point and smooth cutoffs centred on 510 eV (HSE06 and HISS) and 540 eV (DD-r²SCAN and r²SCAN). Each charge's start came from a search of many sites, shapes and spins in r²SCAN and HSE06, on an earlier build. HSE06 relaxed those starts. To find two states that a downhill path joins, one charge's structure is then given the other charge and relaxed. Each method relaxed both states at those spins, and followed each along the line through the minima, with closed shells kept unpolarised. Lower electronic states were searched for at both minima's structures, and not at the other points. The points take a looser SCF tolerance than the default, which moved a test's energy by under 0.2 meV. Where the carrier leaves its orbital on the defect, the difference of the two curves is extended as a straight line. Levels have Kumagai and Oba's correction (Phys. Rev. B 89, 195205), and count from that method's own band edges. The ions beyond the cell are added, as a second vibration that a point charge displaces, to the relaxation energies, Huang–Rhys factors, light, barriers and cross-sections. Cross-sections follow Alkauskas, Yan and Van de Walle (Phys. Rev. B 90, 075202), on each method's anharmonic curves. All take HSE06's electron–phonon coupling with the bands within 26 meV of the edge, uncorrected for the cell's charge, and a point charge's Sommerfeld factor at HSE06's harmonic mean mass. That analysis is by our own code. There is no spin–orbit coupling, dispersion term, vibrational entropy or narrowing of the gap by vibrations.", "lab_check": {"result": "This kind missed most of the marks that were set before it was compared with measurements. Only its levels passed. The figures are HSE06's, mostly for Si, Ge and GaN, and no gate oxide or silicon nitride was checked.", "levels": "Passed in HSE06 and DD-r²SCAN, and missed in the other two. 55 of 57 were found, and missed by 0.13 eV on average (10% of the gap), and by up to 0.67. DD-r²SCAN's missed by 0.13, HISS's by 0.18 and r²SCAN's by 0.28. Differences within a host missed by 0.14 eV, which is 90% of their mean size, though those over 0.2 eV had the right sign in 93% of pairs. The only three in oxides (Ga₂O₃ and ZnO) were all about 0.4 eV too shallow (34 to 71% of their depth). HSE06's gaps of GaN and AlN are 8% too narrow, and the other hybrids' 5 to 16% too wide. Oxides' gaps may be further off.", "relaxation_energies": "Missed. 20 were too large by 0.17 eV on average (53% of the measured mean), as an offset and not a factor, and the other hybrids' were larger still. In GaN about 0.07 eV of that comes from how the measured ones are defined. Changes within a host were good to 28%, and those over 0.1 eV had the right sign in 96% of pairs. Ten phonon energies were 37% too low, largely as they leave out the ions beyond the cell.", "light": "Missed. All 16 energies were too low, by 0.45 eV on average (17%; DD-r²SCAN's missed by 12% and HISS's by 11%) and by up to 1.3 in ZnO, though changes over 0.2 eV within a host all had the right sign. Ten widths in GaN were within 11% on average, but their order was unreliable.", "cross_sections": "Missed badly. 30 of 44 got a value. The 16 that release under three times their relaxation energy were off by a median factor of 10, and by up to 10⁵. The other 14 were off by a median factor of about 6,000, and by up to 10¹⁰ or more, nearly all too low, as were all 7 at attractive centres.", "barriers": "Missed. The cross-sections' own had a value for only 11, which missed by 0.02 eV on average, or as much as their size. Of the 16 classical barriers on the curves, 8 were under 0.1 eV, and the rest were 0.12 to 2.3 eV. So a high barrier or a small cross-section here doesn't show that the real capture is slow."}, "known_error": "A random sample, of 69 levels of 25 defects, was repeated in HSE06 in a cell about twice as large, at one k-point. In gaps over 2 eV the levels moved by 0.3% of the gap on average, the relaxation energies by 1.5% of their mean and the barriers by 5% of theirs. In narrower gaps those were 1.3%, 7% and 27%, the last mostly in a few cases. Cross-sections typically moved under twofold, but at worst by over 10⁵ (in Ge). By the later, fuller set of those repeats, about one in nine distances between the minima, and one in seven Huang–Rhys factors, moved by 10% or more. Searching 26 crossings in all coordinates changed their barriers by about 20% of their mean, and lowered 5 by over 0.1 eV. In a small cell, VASP's HSE06 repeated 172 sums of the two relaxation energies to 0.3% of their mean in the wider gaps, and to 0.5% in the narrower. In one more it ended in another electronic state, and was 55% higher. A barrier that rests on an extended curve is rough. Searching 61 defects again, with three times the random moves, found a lower state at 7 of their 183 stable charges (4%).", "definitions": "Q is the mass-weighted distance along the straight line from the higher charge's minimum (x = 0) to the lower's (x = 1). A charge's relaxation energy is its energy at the other's structure above its own minimum. Its phonon energy is from the cell's curvature along Q about that minimum, and its Huang–Rhys factor counts the phonons in its relaxation. A barrier on the curves is the least classical energy at which the two states meet, with the carrier at its band's edge. Tunnelling or a crossing off the line can make a real activation energy far lower, and a repulsive centre's field adds to it. Marcus's is (released − λ)²/4λ, for the mean relaxation energy λ, where the two are within twofold. A capture is inverted if it releases more than the final charge's relaxation energy. Light's energies are vertical ones, between the level and that band's edge. They're given where they lie in the gap and both charges keep the carrier on the defect, and don't show that it glows. A width is at half height, for a Gaussian. It takes one vibration along the line for all those in the cell, and so is narrower than they would give wherever soft and stiff ones both take part. A cross-section is for direct capture by many phonons alone, into one final structure, and is the coefficient over √(3kT/m), with the density-of-states mass. It leaves out capture through excited or hydrogen-like states, other vibrations, Auger capture and light, so a real one can be far larger. The carrier is taken to be in its band, though many oxides trap holes by themselves. A host's atom between the sites, with an empty site beside it, has sometimes just swung aside by about 1 Å, with its bonds whole. A small v is a vacancy.", "notes_with_values_in_HSE06_unless_they_name_another_method": ["In this host HSE06 traps a hole with no defect, about 0.35 eV from its band's edge. So a defect binds one only by as much as its level is deeper than that.", "Some of these results are doubtful; see the notes after them."], "band_gap_eV": {"HSE06": 5.62, "DD-r²SCAN": 6.33, "HISS": 6.49, "r²SCAN": 4.47}, "level_above_valence_band_eV": {"HSE06": 5.07, "DD-r²SCAN": 5.42, "HISS": 5.77, "r²SCAN": 4.26}, "distance_between_the_minima_u½Å": {"HSE06": 5.28, "DD-r²SCAN": 5.18, "HISS": 5.16, "r²SCAN": 5.43}, "longest_move_of_an_atom_Å": {"HSE06": 0.26, "DD-r²SCAN": 0.25, "HISS": 0.25, "r²SCAN": 0.28}, "part_of_each_relaxation_energy_from_ions_beyond_the_cell_eV": 0.29, "states": [{"charge": -2, "net_spin_μB": 0, "structure_in_HSE06": "One Ta lies 0.36 Å from a 7-fold site of Hf, with 7 O at 1.98 to 2.81 Å. One Al lies on a 7-fold site of Zr, with 6 O at 1.89 to 2.20 Å. Those two atoms are 3.22 Å apart. Of the host's other atoms, these have drawn together: Zr–O from 3.23 to 2.69 Å.", "relaxation_energy_eV": {"HSE06": 1.01, "DD-r²SCAN": 1.05, "HISS": 1.08, "r²SCAN": 0.96}, "phonon_energy_meV": {"HSE06": 18, "DD-r²SCAN": 18, "HISS": 19, "r²SCAN": 17}, "Huang_Rhys_factor": {"HSE06": 45.0, "DD-r²SCAN": 46.0, "HISS": 46.0, "r²SCAN": 43.0}}, {"charge": -3, "net_spin_μB": 1, "structure_in_HSE06": "One Ta lies 0.50 Å from a 7-fold site of Hf, with 6 O at 2.05 to 2.38 Å. One Al lies on a 7-fold site of Zr, with 6 O at 1.83 to 2.12 Å. Those two atoms are 3.22 Å apart. Of the host's other atoms, these have drawn together: Zr–O from 3.23 to 2.51 Å.", "relaxation_is_a_rough_one_from_an_extended_curve_in": "r²SCAN", "relaxation_energy_eV": {"HSE06": 1.01, "DD-r²SCAN": 1.06, "HISS": 1.07, "r²SCAN": 1.03}, "phonon_energy_meV": {"HSE06": 19, "DD-r²SCAN": 19, "HISS": 19, "r²SCAN": 19}, "Huang_Rhys_factor": {"HSE06": 42.0, "DD-r²SCAN": 43.0, "HISS": 44.0, "r²SCAN": 44.0}}], "electron_capture": {"reaction": "Al_Zr–Ta_Hf(-2) + e⁻ → Al_Zr–Ta_Hf(-3)", "centre": "repulsive", "energy_released_eV": {"HSE06": 0.55, "DD-r²SCAN": 0.91, "HISS": 0.73, "r²SCAN": 0.21}, "barrier_rests_on_an_extended_curve_in": "r²SCAN", "barrier_on_the_curves_eV": {"HSE06": 0.08, "DD-r²SCAN": 0.01, "HISS": 0.04}, "Marcus's_barrier_eV": {"HSE06": 0.05, "DD-r²SCAN": 0.01, "HISS": 0.03, "r²SCAN": 0.16}, "absorbed_light_that_frees_the_carrier_eV": {"HSE06": 1.56, "DD-r²SCAN": 1.95, "HISS": 1.81, "r²SCAN": 1.17}, "direct_multiphonon_cross_section_at_300_K_cm²": {"HSE06": 6.8e-19, "DD-r²SCAN": 9.1e-18, "HISS": 2.7e-18, "r²SCAN": 7.2e-21}, "its_range_among_the_hybrids_in_decades": 1.1, "in_HSE06": {"coupling_eV_per_u½Å": 0.018, "coupling_taken_at": "Al_Zr–Ta_Hf(-3)", "Sommerfeld_factor_at_300_K": 0.0004, "coefficient_at_300_K_cm³_per_s": 5.9e-12, "cross_section_cm²": {"150 K": 2.1e-20, "450 K": 3.4e-18}, "its_activation_energy_near_300_K_eV": 0.11}}, "hole_capture": {"reaction": "Al_Zr–Ta_Hf(-3) + h⁺ → Al_Zr–Ta_Hf(-2)", "centre": "attractive", "energy_released_eV": {"HSE06": 5.07, "DD-r²SCAN": 5.42, "HISS": 5.77, "r²SCAN": 4.26}, "barrier_on_the_curves_eV": {"HSE06": "over 2.5", "DD-r²SCAN": "over 2.5", "HISS": "over 2.5", "r²SCAN": "over 2.5"}, "Marcus's_barrier_eV": {"HSE06": "over 2.5", "DD-r²SCAN": "over 2.5", "HISS": "over 2.5", "r²SCAN": "over 2.5"}, "emitted_light_eV": {"HSE06": 4.06, "DD-r²SCAN": 4.38, "HISS": 4.68, "r²SCAN": 3.3}, "its_width_at_0_K_eV": {"HSE06": 0.43, "DD-r²SCAN": 0.43, "HISS": 0.44, "r²SCAN": 0.42}, "doubts_on_the_cross_section": "In HSE06 the capture releases over three times its relaxation energy, where one vibration gives far too little, and other routes usually take over. An attractive centre often captures much faster through its hydrogen-like states.", "direct_multiphonon_cross_section_at_300_K_cm²": {"HSE06": "under 1e-24", "DD-r²SCAN": "under 1e-24", "HISS": "under 1e-24", "r²SCAN": "under 1e-24"}, "in_HSE06": {"coupling_eV_per_u½Å": 0.01, "coupling_taken_at": "Al_Zr–Ta_Hf(-3)", "Sommerfeld_factor_at_300_K": 27.0}}, "agreement_between_methods": {"the_level_lies": {"in the gap's upper half": "HSE06, DD-r²SCAN, HISS and r²SCAN"}, "the_lower_barrier_on_the_curves_is": {"the electron's": "HSE06, DD-r²SCAN, HISS and r²SCAN"}, "the_electron's_capture_is": {"not inverted": "HSE06, DD-r²SCAN, HISS and r²SCAN"}, "the_hole's_capture_is": {"inverted": "HSE06, DD-r²SCAN, HISS and r²SCAN"}, "range_of_λ_among_the_hybrids_as_percent_of_its_mean": 6}, "atoms_in_HSE06": {"orbital_that_takes_the_carrier": "By Löwdin's projections at x = 0.5 and one k-point, which can make like atoms differ, it has 68% on Ta1 (mostly d) and 7% on Hf1 (mostly d), and 2% on the half of the atoms that is furthest from the defect.", "bonds_and_near_distances_that_change_most_Å_from_-2_to_-3": ["Hf1–O13 2.117 → 2.331", "O10–Ta1 2.195 → 2.385", "Zr1–O2 2.687 → 2.506", "O11–Ta1 2.807 → 2.971", "Hf1–O14 2.247 → 2.360", "Hf1–O12 2.310 → 2.419"], "columns": "atom | place at x = 0, in Å from the defect's middle | move to x = 1, in Å | moments at x = 0 and 1, in μB | Bader charges likewise", "nearest_atoms": ["Ta1 | -0.92 0.05 1.32 | 0.10 -0.18 -0.01 | 0.00 0.61 | 2.41 1.96", "Al1 | 0.92 -0.05 -1.32 | -0.02 0.04 -0.08 | 0.00 0.01 | 2.58 2.58", "O1 | 1.94 -1.41 -2.14 | 0.02 0.05 -0.07 | 0.00 0.00 | -1.49 -1.48", "O2 | 0.39 -1.13 0.13 | -0.05 -0.03 -0.23 | 0.00 0.03 | -1.48 -1.47", "O3 | -0.78 -0.88 3.06 | -0.08 0.10 0.22 | 0.00 0.03 | -1.35 -1.36", "O4 | -0.65 -0.91 -2.19 | -0.02 -0.03 -0.12 | 0.00 0.00 | -1.42 -1.41", "O5 | 0.20 1.33 -2.57 | 0.01 -0.01 -0.05 | 0.00 0.00 | -1.48 -1.50", "O6 | -0.22 1.34 -0.05 | 0.05 -0.06 -0.06 | 0.00 0.02 | -1.42 -1.44", "O7 | 2.32 1.00 -0.31 | 0.05 0.02 0.00 | 0.00 0.00 | -1.48 -1.46", "O8 | -2.06 -1.51 0.56 | -0.03 -0.04 0.00 | 0.00 0.03 | -1.36 -1.37", "O9 | -0.07 1.66 2.48 | 0.04 -0.10 -0.05 | 0.00 0.02 | -1.38 -1.39", "O10 | -2.57 1.07 2.35 | -0.04 -0.02 0.01 | 0.00 0.01 | -1.38 -1.37", "O11 | -2.94 1.24 -0.23 | -0.01 0.00 -0.01 | 0.00 0.00 | -1.35 -1.34", "Zr1 | -1.47 -2.48 -1.27 | 0.03 0.02 -0.01 | 0.00 0.01 | 2.73 2.72", "Hf1 | 1.41 -2.59 1.15 | -0.10 0.20 0.10 | 0.00 0.11 | 2.76 2.58", "Zr2 | -1.59 -2.63 3.74 | -0.01 0.03 0.01 | 0.00 0.02 | 2.72 2.71", "O12 | -0.20 -3.68 -0.10 | -0.03 0.00 0.01 | 0.00 0.00 | -1.38 -1.37", "O13 | 2.43 -3.93 -0.12 | -0.01 0.04 0.00 | 0.00 0.00 | -1.39 -1.40", "O14 | 2.67 -3.97 2.40 | -0.01 0.02 0.00 | 0.00 0.00 | -1.39 -1.39"]}, "curves_in_HSE06": {"columns": "x | Q in u½Å | the cell's energy in eV above its own minimum, of Al_Zr–Ta_Hf(-2) | of Al_Zr–Ta_Hf(-3). Brackets mark a point that the curve leaves out, as one charge's electrons are changing their state there or before it, and a dash one that wasn't obtained.", "points": ["-1.27 | -6.72 | 2.627 | –", "-0.98 | -5.16 | 1.426 | –", "-0.68 | -3.59 | 0.630 | –", "-0.41 | -2.15 | 0.205 | (1.010)", "0.00 | 0.00 | 0.000 | 0.728", "0.25 | 1.32 | 0.057 | 0.473", "0.50 | 2.64 | 0.199 | 0.240", "0.75 | 3.96 | 0.413 | 0.068", "1.00 | 5.28 | 0.724 | 0.000", "1.37 | 7.23 | 1.479 | 0.190", "1.64 | 8.67 | 2.360 | 0.629", "1.93 | 10.18 | 3.647 | 1.426", "2.21 | 11.68 | 5.363 | 2.627"]}, "repeats": {"HSE06_in_96_sites_at_one_k_point": {"level_above_valence_band_eV": 5.04, "distance_u½Å": 5.49, "relaxation_energies_eV": [1.08, 1.06], "barriers_eV": {"electron": 0.08, "hole": "over 2.5"}}}, "host_crystal": {"primitive_cell_Å": ["0.0000 5.0511 0.0000", "-0.0077 0.0000 5.0781", "5.2654 0.0000 -0.0080"], "supercell_matrix": [[-2, 1, -1], [1, -2, -1], [-1, -2, 1]], "nearest_image_Å": 12.5, "means_over_directions_in_r²SCAN": {"optical_permittivity": 4.88, "static_permittivity": 23.6, "mean_longitudinal_optical_phonon_meV": 83}, "masses_of_one_band_and_valley_in_HSE06": {"electron": {"density_of_states": 1.8, "harmonic_mean": 1.8}, "hole": {"density_of_states": 2.5, "harmonic_mean": 1.7}}}, "notes_on_the_results": {"notes_with_values_in_HSE06_unless_they_name_another_method": ["This Al_Zr–Ta_Hf(-2) lies 0.17 eV above the lowest that was found at that charge, and so is metastable. The level between the two charges' lowest states is at 5.24 eV from the valence band's edge.", "In r²SCAN the carrier changes its orbital on the defect between the minima. The curves keep to one orbital, so barriers beyond that change are less sure."]}, "run_times": ["HSE06 relaxation and search for lower electronic states in our DFT code, 4 runs (144 atoms): 38 to 54 s each on one H100.", "HSE06 in our DFT code: both charges' relaxations, the points of both curves, and the searches for lower electronic states, 2 runs (96 to 144 atoms): 209 to 279 s each on one H100.", "HSE06 relaxation of the perfect supercell, and band edges in the primitive cell, in our DFT code, 2 runs (96 to 144 atoms): 12 to 24 s each on one H200.", "HSE06 electron–phonon couplings with the band edges in our DFT code (144 atoms): 105 s on one H100.", "DD-r²SCAN in our DFT code: both charges' relaxations, the points of both curves, and the searches for lower electronic states (144 atoms): 427 s on one H100.", "DD-r²SCAN relaxation of the perfect supercell, and band edges in the primitive cell, in our DFT code (144 atoms): 24 s on one H200.", "HISS in our DFT code: both charges' relaxations, the points of both curves, and the searches for lower electronic states (144 atoms): 456 s on one H100.", "HISS relaxation of the perfect supercell, and band edges in the primitive cell, in our DFT code (144 atoms): 34 s on one H200.", "r²SCAN in our DFT code: both charges' relaxations, the points of both curves, and the searches for lower electronic states (144 atoms): 1,920 s on 32 vCPUs (AMD EPYC 9755).", "r²SCAN relaxation of the perfect supercell, and band edges in the primitive cell, in our DFT code (144 atoms): 17 s on 32 vCPUs (AMD EPYC)."]}